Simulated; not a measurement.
{"formula": "NaYSn2Br8", "space_group": "P2/m", "property": "effective masses", "method": {"name": "r²SCAN+rVV10 without spin–orbit coupling or phonons, as the bare bands' conductivity masses, averaged over each edge's carriers at 300 K", "program": "The DFT code and BoltzTraP2 26.3.1", "known_error": "In our tests against HSE06 with spin–orbit coupling, r²SCAN's mean masses were 8% off for the electrons of 12 semiconductors and 13% off for the holes of nine, which were mostly too light."}, "notes": ["A carrier's mass is the harmonic mean over directions.", "The distance to the next band is the least at one k-point, among the states within 0.1 eV of the edge.", "Spin–orbit coupling on its heavy atoms can change the masses markedly.", "Values are capped at 50 mₑ. A heavier mass is only rough, and the interpolation's noise can make it far too light.", "Coordinates of k are in the reciprocal axes of the conventional cell.", "The remaining notes are on the crystal's structure and ground state.", "The gap of a halide in r²SCAN+rVV10 is typically 25 to 35% too narrow, by our tests."], "structure": {"cell": {"a": 6.612, "b": 8.498, "c": 7.056, "beta": 91.14}, "sites": [["Na", "1a", 0, 0, 0], ["Y", "1b", 0, 0.5, 0], ["Sn", "2l", 0.5, 0.2453, 0.5], ["Br", "2m", 0.2561, 0, 0.65], ["Br", "2n", 0.2224, 0.5, 0.6689], ["Br", "4o", 0.2466, 0.2585, 0.1453]], "relaxed_in": "r²SCAN+rVV10", "starting_structure": "a calculated one from the Alexandria database"}, "values": {"electron_mass_mₑ": 0.67, "electron_masses_by_direction_mₑ": {"along [101]": 0.25, "at 4° from [10−1]": 3.0, "along b": 6.0}, "electron_density_of_states_mass_mₑ": 1.7, "effective_density_of_conduction_states_at_300_K_per_cm3": 5.5e+19, "conduction_bottom_at": "zone-boundary point k = (0.5, 0.5, 0)", "distance_to_the_next_conduction_band_eV": 0.06, "hole_mass_mₑ": 1.2, "hole_masses_by_direction_mₑ": {"at 18° from the normal to the ab plane": 0.52, "at 18° from a": 1.8, "along b": "over 50"}, "hole_density_of_states_mass_mₑ": 2.5, "effective_density_of_valence_states_at_300_K_per_cm3": 1e+20, "valence_top_at": "zone-boundary point k = (0.5, 0.5, 0)", "distance_to_the_next_valence_band_eV": 0.11}, "ground_state": {"method": "r²SCAN+rVV10", "program": "dft", "energy_above_hull_meV_per_atom": 37, "magnetic_order": "none"}, "notes_on_the_results": {"notes": ["Holes, whose edge lies at the zone-boundary point k = (0.5, 0.5, 0): 0.52 mₑ at 18° from the normal to the ab plane, 1.78 at 18° from a and 76 along b, with a harmonic mean of 1.20. Their density-of-states mass, with all bands and valleys, is 2.54 mₑ. At the edge's own wavevector, the next band lies 0.25 eV lower. Among the states within 0.1 eV of the edge, that vertical distance falls to about 0.11 eV."]}, "run_times": {"this_property": ["r²SCAN+rVV10 single point with band energies, 6 runs (12 atoms, 24 k-points): from 7 s (bands at 263 k-points) to 31 s (bands at 320 k-points) on 16 vCPUs, summing to 2.0 min.", "r²SCAN+rVV10 single point with band energies (12 atoms, 24 k-points, bands at 1 k-point): 11 s on 4 vCPUs (Intel Xeon).", "BoltzTraP2, band interpolation and Boltzmann transport (12 atoms, 5 bands, 730 irreducible k-points): 27 s on 4 vCPUs (AMD EPYC).", "Together these used 35 vCPU-minutes."]}}